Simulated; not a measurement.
{"formula": "CrMnFe6", "space_group": "R-3m", "property": "plasma frequency and Fermi velocity", "method": {"name": "r²SCAN", "program": "The DFT code and BoltzTraP2 26.3.1", "known_error": "In our tests on 28 metals, its plasma frequencies missed the measured ones by 13% in the median and were mostly too high, most of all in the magnets Fe and FeSn, at 1.7 and 2.6 times the measured."}, "notes": ["BoltzTraP2 interpolated the bands from 663 irreducible k-points. The sums over the Fermi surface are at 300 K, without spin–orbit coupling. The plasma frequency is Drude's, unscreened. All electrons are taken to have one mean free path λ, which isn't calculated. Correlations that make electrons heavier are left out.", "These are the figures of the magnetic order that is given, and can change much with that order.", "The remaining notes are on the crystal's structure and ground state.", "r²SCAN puts the magnetic metals Cr, Fe and Co too low in energy beside many of their compounds, so one that has been made can seem unstable, most of all where that element is among its competing phases.", "r²SCAN can give a metal moments that are too large, or that the real one lacks, and can choose the wrong order."], "structure": {"cell": {"a": 4.099, "c": 19.961}, "sites": [["Cr", "3a", 0, 0, 0], ["Mn", "3b", 0, 0, 0.5], ["Fe", "6c", 0, 0, 0.1239], ["Fe", "6c", 0, 0, 0.2485], ["Fe", "6c", 0, 0, 0.3746]], "relaxed_in": "r²SCAN", "starting_structure": "a calculated one from the Alexandria database"}, "values": {"plasma_frequency_eV": 3.5, "rms_fermi_velocity_1e5_m_per_s": 2.7, "resistivity_times_mean_free_path_1e-16_ohm_m2": 12.5, "lowest_plasma_frequency_eV": 3.17, "highest_plasma_frequency_eV": 3.65, "resistivity_times_mean_free_path_along_best_axis_1e-16_ohm_m2": 12.1, "resistivity_times_mean_free_path_along_worst_axis_1e-16_ohm_m2": 13.5, "spin_polarisation_of_current_percent": 39}, "ground_state": {"method": "r²SCAN", "program": "dft", "energy_above_hull_meV_per_atom": 97, "magnetic_order": "ferrimagnetic"}, "notes_on_the_results": {"notes": ["The plasma frequency is 3.65 eV in the ab plane and 3.17 along c, with a root mean square of 3.50.", "The resistivity times λ is 12.1 × 10⁻¹⁶ Ω m² in the ab plane and 13.5 along c, with a harmonic mean of 12.5.", "The mean plasma frequency is 2.91 eV for the majority spin and 1.93 eV for the minority spin, which add in squares. In these sums the two spins have 0.26 and 0.52 states per eV and atom, with root-mean-square velocities of 3.90 and 1.83 × 10⁵ m/s. With one relaxation time, the current's spin polarisation is 39%, in favour of the majority spin."]}, "run_times": {"this_property": ["r²SCAN single point with band energies, 6 runs (8 atoms, 864 k-points, spin-polarised): from 13 s (bands at 98 k-points) to 26 s (bands at 320 k-points) on 16 vCPUs (AMD EPYC), summing to 2.0 min.", "BoltzTraP2, band interpolation and Boltzmann transport, 3 runs (8 atoms, 11 bands): from 7 s (98 irreducible k-points) to 9 s (663 irreducible k-points) on 4 vCPUs (AMD EPYC), summing to 23 s.", "Together these used 33 vCPU-minutes."]}}